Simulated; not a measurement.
{"formula": "Mg2Fe12P7", "space_group": "Pm", "property": "electric field gradients and quadrupole couplings", "method": {"name": "r²SCAN", "program": "dft", "known_error": "In our tests on 74 crystals, none a known magnet or with a U, 83 quadrupole couplings lay typically 10% from the measured ones, but small ones can be far off, and in four salts with nearly degenerate d orbitals Fe's Mössbauer splittings were mostly 1.6 to 3 times too large."}, "notes": ["The gradients are for atoms at rest. Vzz is the tensor's principal value of largest size. A coupling is the size of eQVzz/h, for the isotope's tabulated quadrupole moment Q (Stone, IAEA, INDC(NDS)-0833, 2021). A site's number counts its element's sites in the structure's order.", "The gradients are those of the magnetic state, whose order, uneven filling of the orbitals or slight distortion can give a site a gradient or an asymmetry that the structure's symmetry forbids. Where it makes a site's atoms differ, the largest is given. An NQR line leaves out the hyperfine field of that order, which would split it.", "The remaining notes are on the crystal's structure and ground state.", "r²SCAN puts the magnetic metals Cr, Fe and Co too low in energy beside many of their compounds, so one that has been made can seem unstable, most of all where that element is among its competing phases.", "r²SCAN can give a metal moments that are too large, or that the real one lacks, and can choose the wrong order."], "caution": "Some of these results are doubtful; see the notes after them.", "structure": {"cell": {"a": 9.285, "b": 3.414, "c": 9.372, "beta": 119.25}, "sites": [["Mg", "1a", 0, 0, 0], ["Mg", "1b", 0.3407, 0.5, 0.6671], ["Fe", "1a", 0.1012, 0, 0.7075], ["Fe", "1a", 0.2953, 0, 0.3821], ["Fe", "1a", 0.41, 0, 0.1731], ["Fe", "1a", 0.6114, 0, 0.8941], ["Fe", "1a", 0.7895, 0, 0.6041], ["Fe", "1a", 0.8314, 0, 0.2165], ["Fe", "1b", 0.0577, 0.5, 0.2787], ["Fe", "1b", 0.2296, 0.5, 0.942], ["Fe", "1b", 0.5322, 0.5, 0.4226], ["Fe", "1b", 0.5714, 0.5, 0.1126], ["Fe", "1b", 0.7155, 0.5, 0.7665], ["Fe", "1b", 0.9052, 0.5, 0.4771], ["P", "1a", 0.0917, 0, 0.4594], ["P", "1a", 0.3813, 0, 0.9181], ["P", "1a", 0.5416, 0, 0.6169], ["P", "1a", 0.6767, 0, 0.3355], ["P", "1b", 0.2551, 0.5, 0.1953], ["P", "1b", 0.7919, 0.5, 0.0411], ["P", "1b", 0.9581, 0.5, 0.7587]], "relaxed_in": "r²SCAN", "starting_structure": "a calculated one from the Alexandria database"}, "values": {"sites": {"Mg1": {"Vzz_1e21_V_per_m2": -0.26, "asymmetry": 0.76, "Vzz_axis": "at 39° to its shortest bond (to P)", "isotope": "25Mg", "quadrupole_coupling_size_MHz": 1.26, "highest_NQR_line_MHz": 0.348}, "Mg2": {"Vzz_1e21_V_per_m2": -0.31, "asymmetry": 0.01, "Vzz_axis": "at 50° to its shortest bond (to P)", "isotope": "25Mg", "quadrupole_coupling_size_MHz": 1.51, "highest_NQR_line_MHz": 0.452}, "Fe1": {"Vzz_1e21_V_per_m2": 3.83, "asymmetry": 0.42}, "Fe2": {"Vzz_1e21_V_per_m2": 2.83, "asymmetry": 0.47}, "Fe3": {"Vzz_1e21_V_per_m2": -1.52, "asymmetry": 0.61}, "Fe4": {"Vzz_1e21_V_per_m2": 2.95, "asymmetry": 0.57}, "Fe5": {"Vzz_1e21_V_per_m2": -1.43, "asymmetry": 0.41}, "Fe6": {"Vzz_1e21_V_per_m2": -3.78, "asymmetry": 0.38}, "Fe7": {"Vzz_1e21_V_per_m2": -2.41, "asymmetry": 0.93}, "Fe8": {"Vzz_1e21_V_per_m2": 4.42, "asymmetry": 0.67}, "Fe9": {"Vzz_1e21_V_per_m2": -3.64, "asymmetry": 0.1}, "Fe10": {"Vzz_1e21_V_per_m2": -2.5, "asymmetry": 0.26}, "Fe11": {"Vzz_1e21_V_per_m2": 2.73, "asymmetry": 0.53}, "Fe12": {"Vzz_1e21_V_per_m2": -4.3, "asymmetry": 0.38}, "P1": {"Vzz_1e21_V_per_m2": -2.23, "asymmetry": 0.45}, "P2": {"Vzz_1e21_V_per_m2": -3.37, "asymmetry": 0.18}, "P3": {"Vzz_1e21_V_per_m2": -2.61, "asymmetry": 0.47}, "P4": {"Vzz_1e21_V_per_m2": 3.48, "asymmetry": 0.28}, "P5": {"Vzz_1e21_V_per_m2": -2.57, "asymmetry": 0.38}, "P6": {"Vzz_1e21_V_per_m2": 1.09, "asymmetry": 0.62}, "P7": {"Vzz_1e21_V_per_m2": -1.97, "asymmetry": 0.7}}}, "ground_state": {"method": "r²SCAN", "program": "dft", "energy_above_hull_meV_per_atom": 34, "magnetic_order": "ferrimagnetic"}, "notes_on_the_results": {"notes": ["At Fe1, Fe2, Fe3, Fe4, Fe5, Fe6, Fe7, Fe8, Fe9, Fe10, Fe11, Fe12, P1, P2, P3, P4, P5, P6 and P7, a coarser mesh of k-points may change the gradient by up to a quarter, or by 0.04 × 10²¹ V/m² where it is small.", "Where the asymmetry is near 1, Vzz's sign and axis say little.", "The remaining notes are on the crystal's structure and ground state.", "The crystal's relaxation began in space group P-6 with 21 atoms in the primitive cell, and didn't keep that symmetry.", "A non-collinear magnetic order, of which none was calculated, is likely to be lower."]}, "run_times": {"this_property": ["r²SCAN single point with electric field gradients, 2 runs (21 atoms, spin-polarised): 3.2 min (336 k-points) and 6.8 min (704 k-points) on 16 vCPUs (AMD EPYC)."]}}